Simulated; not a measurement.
{"material": "amorphous P₀.₇Ti₀.₃O₂.₃₅ on Ge₇Sn", "family": "amorphous insulators on silicon, germanium and other cubic channels", "design": {"channel": "Ge7Sn", "host": "P", "guest": "Ti", "share": 0.3, "nitrogen": 0}, "what": "one cell of amorphous P₀.₇Ti₀.₃O₂.₃₅", "formula": "Ti10O75P22", "method": "Quenched from the melt with the learned potential PET-MAD, which also gave the vibrations, and relaxed with its cell in r²SCAN (our DFT code). The gap with vibrations is from one snapshot, so its difference from the gap at rest is noisy. A gap is at Γ. It passes over one filled level for every 20 anions, and up to as many empty ones that are spread over fewer than ten atoms. The optical permittivity is from r²SCAN in VASP.", "check_against_measurements": {"summary": "This method failed its check, against internal photoemission from one group on 12 channels and photoemission from seven groups on silicon. Between channels, a change in the insulator's conduction edge over the channel's valence edge was 0.68 eV off (root mean square), where 0.5 was allowed and predicting no change gives 0.70. A change of insulator was 0.69 eV off for electrons, against 0.64, and 0.87 for holes, against 0.92. Without silica, both were about twice as far off as predicting no change. Against internal photoemission, the conduction edges of insulators other than silica lay 0.5 eV too low on silicon, on average, and 0.5 eV too high on germanium. Barriers for holes were 0.7 eV too high on average, and Al₂O₃'s and HfO₂'s on silicon 0.9 to 2.3 eV too high. Nine of the alloy channels weren't compared, SiGe among them. The channel's gap, which the barrier for electrons subtracts, is unchecked, as are the density, the permittivity and the bonds.", "properties": {}}, "caveats": ["By our own rule, a cell is partly crystallised if its cations' strongest Bragg peak is over half a perfect crystal's. Glassy ones have 0.15 to 0.4 of it, and some lie between.", "The hybrid's gaps of these glasses can miss those of real films by about 2 eV either way. Silica's is 9.9 eV against a measured 8.9 (Afanas'ev and Stesmans, 2000)."], "quench_ps": 14.7, "partly_crystallised": false, "density_g_cm3": 2.371, "optical_permittivity_zz": 2.72, "gap_ev": {"r2scan": 3.004, "hse06": 4.296, "dielectric_dependent_pbe0": 6.287, "dielectric_dependent_pbe0_with_vibrations": 5.958}, "cations": {"P": {"anions_around": 4.0, "median_bond_angstrom": 1.541}, "Ti": {"anions_around": 5.4, "median_bond_angstrom": 1.919}}, "largest_force_left_ev_angstrom": 0.205, "structure_from_learned_potential": {"lattice_angstrom": [[11.864, 0.0, 0.0], [0.0, 11.864, 0.0], [0.0, 0.0, 11.864]], "sites_fractional": [["O", 0.2586, 0.7947, 0.1111], ["O", 0.4674, 0.192, 0.4553], ["O", 0.6612, 0.4876, 0.4307], ["O", 0.4563, 0.8293, 0.6108], ["O", 0.3852, 0.6787, 0.4515], ["O", 0.6939, 0.6729, 0.1645], ["O", 0.3913, 0.1195, 0.8762], ["O", 0.347, 0.3419, 0.6183], ["P", 0.4932, 0.9484, 0.6485], ["O", 0.531, 0.2837, 0.1483], ["P", 0.6804, 0.0232, 0.9952], ["O", 0.8559, 0.6914, 0.5858], ["O", 0.9544, 0.2002, 0.2766], ["Ti", 0.6227, 0.7554, 0.0421], ["Ti", 0.4891, 0.2886, 0.3088], ["O", 0.768, 0.389, 0.805], ["P", 0.138, 0.9543, 0.9342], ["O", 0.2408, 0.5161, 0.4591], ["O", 0.878, 0.5721, 0.7629], ["O", 0.2417, 0.8872, 0.9079], ["P", 0.8165, 0.453, 0.7133], ["P", 0.3764, 0.1107, 0.4861], ["P", 0.728, 0.4027, 0.3578], ["O", 0.736, 0.5092, 0.6274], ["O", 0.3364, 0.2291, 0.2647], ["O", 0.1403, 0.2519, 0.1886], ["P", 0.7776, 0.6026, 0.232], ["O", 0.6112, 0.9783, 0.64], ["O", 0.9911, 0.4827, 0.9906], ["O", 0.2885, 0.1937, 0.0637], ["P", 0.0412, 0.2973, 0.2608], ["O", 0.232, 0.2148, 0.7451], ["O", 0.8475, 0.044, 0.3752], ["O", 0.99, 0.3932, 0.1949], ["O", 0.5044, 0.4831, 0.9538], ["O", 0.4303, 0.9423, 0.9851], ["P", 0.946, 0.1147, 0.3885], ["O", 0.5808, 0.8064, 0.8818], ["O", 0.0638, 0.0627, 0.3973], ["P", 0.2364, 0.2644, 0.6293], ["O", 0.6257, 0.1169, 0.0731], ["O", 0.0827, 0.334, 0.3761], ["O", 0.4078, 0.0359, 0.5923], ["Ti", 0.9811, 0.3499, 0.5095], ["P", 0.0448, 0.8354, 0.7415], ["P", 0.2534, 0.1747, 0.1868], ["P", 0.4614, 0.0155, 0.8847], ["O", 0.1555, 0.6845, 0.4507], ["O", 0.33, 0.4968, 0.7583], ["O", 0.8454, 0.3922, 0.4103], ["Ti", 0.2575, 0.215, 0.9139], ["O", 0.3617, 0.3306, 0.91], ["P", 0.1139, 0.4514, 0.9574], ["Ti", 0.4861, 0.6769, 0.5895], ["O", 0.5011, 0.3747, 0.7633], ["O", 0.9114, 0.3965, 0.6433], ["O", 0.7945, 0.0382, 0.9545], ["O", 0.6626, 0.2979, 0.3364], ["O", 0.673, 0.6388, 0.9296], ["O", 0.4548, 0.4159, 0.3396], ["O", 0.9275, 0.7722, 0.7745], ["O", 0.3277, 0.6891, 0.8885], ["Ti", 0.358, 0.7997, 0.9939], ["P", 0.1191, 0.5583, 0.4102], ["O", 0.7312, 0.7324, 0.7481], ["O", 0.9424, 0.2034, 0.4891], ["O", 0.1143, 0.8505, 0.2523], ["O", 0.1748, 0.4913, 0.0658], ["O", 0.136, 0.3283, 0.9291], ["O", 0.0705, 0.7031, 0.1015], ["P", 0.4138, 0.4356, 0.6853], ["O", 0.6165, 0.6918, 0.5223], ["O", 0.5908, 0.0346, 0.889], ["O", 0.8903, 0.6014, 0.1728], ["O", 0.4396, 0.9474, 0.7731], ["O", 0.212, 0.8815, 0.4658], ["O", 0.2204, 0.055, 0.2072], ["O", 0.0893, 0.9102, 0.0509], ["O", 0.5643, 0.2739, 0.9403], ["Ti", 0.0327, 0.5406, 0.136], ["O", 0.4675, 0.5095, 0.5973], ["O", 0.1107, 0.559, 0.2851], ["P", 0.624, 0.2548, 0.0657], ["O", 0.1316, 0.7426, 0.7649], ["Ti", 0.7374, 0.6047, 0.4982], ["O", 0.7359, 0.3034, 0.0708], ["O", 0.2667, 0.1738, 0.5372], ["O", 0.7394, 0.4749, 0.242], ["O", 0.5426, 0.6494, 0.7445], ["O", 0.2835, 0.6572, 0.6261], ["P", 0.1305, 0.8103, 0.1342], ["P", 0.626, 0.7005, 0.8268], ["Ti", 0.184, 0.9634, 0.3602], ["P", 0.85, 0.6893, 0.7122], ["O", 0.4794, 0.739, 0.0725], ["P", 0.2736, 0.6429, 0.4993], ["O", 0.3328, 0.0399, 0.3929], ["O", 0.0397, 0.8918, 0.6338], ["O", 0.7914, 0.6488, 0.3526], ["O", 0.6561, 0.91, 0.0584], ["O", 0.0443, 0.9193, 0.8469], ["O", 0.0244, 0.516, 0.4814], ["P", 0.4846, 0.3733, 0.9038], ["O", 0.1417, 0.5281, 0.8558], ["Ti", 0.239, 0.6272, 0.7879], ["O", 0.1313, 0.3251, 0.5939], ["O", 0.1514, 0.0793, 0.9305]]}, "structure_after_r2scan": {"lattice_angstrom": [[12.028, 0.162, -0.19], [0.162, 11.401, 0.462], [-0.19, 0.462, 12.076]], "sites_fractional": [["O", 0.2449, 0.7849, 0.1021], ["O", 0.4303, 0.165, 0.4676], ["O", 0.666, 0.487, 0.4291], ["O", 0.4601, 0.796, 0.6527], ["O", 0.3827, 0.6517, 0.5032], ["O", 0.6756, 0.6441, 0.1572], ["O", 0.3793, 0.1252, 0.8757], ["O", 0.3521, 0.3519, 0.6179], ["P", 0.4796, 0.9263, 0.6666], ["O", 0.55, 0.264, 0.1695], ["P", 0.6724, 0.0075, 0.9954], ["O", 0.8164, 0.7386, 0.5604], ["O", 0.001, 0.1875, 0.283], ["Ti", 0.6154, 0.73, 0.0261], ["Ti", 0.4925, 0.2541, 0.3206], ["O", 0.8147, 0.446, 0.802], ["P", 0.1269, 0.9718, 0.9218], ["O", 0.1952, 0.6007, 0.4388], ["O", 0.9303, 0.606, 0.7014], ["O", 0.2307, 0.9018, 0.9032], ["P", 0.8608, 0.4775, 0.6948], ["P", 0.3376, 0.0944, 0.5124], ["P", 0.7261, 0.3865, 0.3753], ["O", 0.7765, 0.5182, 0.5993], ["O", 0.3763, 0.1513, 0.2539], ["O", 0.1904, 0.2563, 0.2267], ["P", 0.7731, 0.58, 0.2207], ["O", 0.5879, 0.9748, 0.6477], ["O", 0.9993, 0.5055, 0.978], ["O", 0.2705, 0.1532, 0.0724], ["P", 0.0736, 0.2989, 0.2669], ["O", 0.23, 0.269, 0.7665], ["O", 0.8389, 0.088, 0.3787], ["O", 0.0206, 0.3838, 0.1788], ["O", 0.5057, 0.4921, 0.9436], ["O", 0.423, 0.9338, 0.99], ["P", 0.9545, 0.1161, 0.3954], ["O", 0.6014, 0.7929, 0.8638], ["O", 0.036, 0.0047, 0.4045], ["P", 0.2395, 0.2854, 0.6435], ["O", 0.6301, 0.095, 0.0814], ["O", 0.0931, 0.3504, 0.3758], ["O", 0.3788, 0.9874, 0.5927], ["Ti", 0.9932, 0.3581, 0.5033], ["P", 0.0649, 0.8593, 0.7371], ["P", 0.2652, 0.1461, 0.1982], ["P", 0.4499, 0.0154, 0.8895], ["O", 0.0288, 0.7406, 0.4219], ["O", 0.3555, 0.5322, 0.7274], ["O", 0.8438, 0.364, 0.426], ["Ti", 0.2488, 0.2247, 0.9272], ["O", 0.358, 0.337, 0.949], ["P", 0.1204, 0.4665, 0.9638], ["Ti", 0.5117, 0.6535, 0.6004], ["O", 0.4789, 0.3526, 0.7867], ["O", 0.9429, 0.3919, 0.6457], ["O", 0.7822, 0.0216, 0.9514], ["O", 0.6533, 0.2831, 0.3703], ["O", 0.703, 0.6241, 0.9349], ["O", 0.4294, 0.3787, 0.326], ["O", 0.9429, 0.8297, 0.691], ["O", 0.324, 0.701, 0.8704], ["Ti", 0.3454, 0.7906, 0.9876], ["P", 0.0643, 0.6206, 0.3989], ["O", 0.7803, 0.7407, 0.7688], ["O", 0.9882, 0.1916, 0.4915], ["O", 0.1079, 0.845, 0.2388], ["O", 0.1765, 0.5149, 0.0667], ["O", 0.1377, 0.3323, 0.9629], ["O", 0.0476, 0.7217, 0.0832], ["P", 0.4259, 0.4332, 0.6884], ["O", 0.6073, 0.6939, 0.4991], ["O", 0.577, 0.0367, 0.8957], ["O", 0.8742, 0.58, 0.1502], ["O", 0.4291, 0.9428, 0.7859], ["O", 0.2481, 0.8142, 0.4372], ["O", 0.2026, 0.0349, 0.2328], ["O", 0.0877, 0.9343, 0.0437], ["O", 0.5589, 0.2697, 0.9636], ["Ti", 0.029, 0.5537, 0.1307], ["O", 0.5128, 0.4807, 0.6116], ["O", 0.0689, 0.5887, 0.2773], ["P", 0.6305, 0.238, 0.0809], ["O", 0.11, 0.7412, 0.7907], ["Ti", 0.7388, 0.6201, 0.476], ["O", 0.7411, 0.2849, 0.0782], ["O", 0.2618, 0.1653, 0.5929], ["O", 0.7437, 0.4473, 0.2513], ["O", 0.6101, 0.629, 0.7337], ["O", 0.2198, 0.6934, 0.6191], ["P", 0.1216, 0.8165, 0.1204], ["P", 0.6691, 0.6901, 0.824], ["Ti", 0.1603, 0.9365, 0.3586], ["P", 0.8661, 0.7256, 0.6759], ["O", 0.4708, 0.7141, 0.0473], ["P", 0.2617, 0.6936, 0.5017], ["O", 0.2548, 0.0471, 0.4334], ["O", 0.1258, 0.9289, 0.6549], ["O", 0.7959, 0.6381, 0.3303], ["O", 0.6464, 0.8851, 0.0536], ["O", 0.0309, 0.9309, 0.8421], ["O", 0.001, 0.525, 0.4662], ["P", 0.4767, 0.3733, 0.9209], ["O", 0.1662, 0.5173, 0.8523], ["Ti", 0.2348, 0.6387, 0.7748], ["O", 0.1439, 0.35, 0.5838], ["O", 0.1355, 0.1022, 0.9059]]}, "run_times": ["r²SCAN and HSE06 on the channel's crystal in our DFT code (8 atoms): 55 s on 16 vCPUs (Intel Xeon).", "melt, quench and vibrations of the glass with PET-MAD, 6 runs (107 atoms): 1,302 to 2,799 s each on 4 vCPUs (AMD EPYC, Intel Xeon).", "r²SCAN relaxation of the glass in our DFT code, 6 runs (107 atoms): 359 to 962 s each on 16 vCPUs (AMD EPYC).", "levels of the glass in our DFT code, once with HSE06 and twice with dielectric-dependent PBE0, 6 runs (107 atoms): 219 to 554 s each on 16 vCPUs (AMD EPYC, Intel Xeon).", "melt and quench of the insulator on the channel with PET-MAD, 10 runs (238 atoms): 815 to 1,969 s each on 16 vCPUs (AMD EPYC, Intel Xeon).", "r²SCAN relaxation of the stack in our DFT code, 10 runs (238 atoms): 345 to 778 s each on 16 vCPUs (AMD EPYC, Intel Xeon)."]}